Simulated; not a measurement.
{"formula": "CaSc", "space_group": "P4/nmm", "property": "orbital make-up of the electronic states", "method": {"name": "r²SCAN, with Löwdin's projections of the states", "program": "our DFT code", "known_error": "In our tests on 61 crystals, our DFT code and VASP agreed within 0.05 eV on a centre and 1 point on a share nine times in ten, but another choice of orbitals often changes a share by 10 to 60% of itself, and typically moves a centre by 0.1 eV, or by 0.3 for an early metal's d and 0.7 for a metal's p."}, "notes": ["Our DFT code projects the states on free atoms' orbitals, made orthogonal by Löwdin's method, and our own script averages over energy, so counts and shares are approximate.", "A shell's centre is the mean energy of the middle 80% of its filled states, over all its element's atoms, and its marks are the means around their 10% and 90% points. Its count includes its share of the bonds, so a formally empty shell has one too.", "Energies are from the Fermi level, and states are counted down to −17 eV. A shell may have gaps between its marks, so its centre is a mean and needn't be a level. Weight in a distant band can pull a mark far out, and the centre too.", "Densities of states are of both spins, and are converged to about 5%, except beside narrow peaks and in dips. Those at the Fermi level are averaged over about 0.1 eV, so beside a steep edge they take in its tail.", "The rest of the states lies in shells that aren't named, such as most elements' outer s, or in no orbital, as between the atoms. Most metals' empty p shells aren't projected on, so their neighbours' counts and shares take in part of that weight.", "The empty d shell of Ca is projected on for the shares, and not for the counts.", "The d shells of Ca and Sc are wide enough to take in part of the neighbours' states, so their weight in the filled states and at the Fermi level can be too high.", "The remaining notes are on the crystal's structure and ground state.", "r²SCAN can give a metal moments that are too large, or that the real one lacks, and can choose the wrong order."], "structure": {"origin_choice": 2, "cell": {"a": 3.701, "c": 9.6}, "sites": [["Ca", "2c", 0.25, 0.25, 0.1568], ["Sc", "2c", 0.25, 0.25, 0.5896]], "relaxed_in": "r²SCAN", "starting_structure": "a calculated one from the Alexandria database"}, "values": {"filled_shells": {"Sc 3d": {"electrons_per_atom": 1.9, "centre_eV": -0.69, "lower_mark_eV": -1.7, "upper_mark_eV": -0.2}}, "states_at_the_fermi_level_per_eV_per_atom": 0.87, "mean_states_per_eV_per_atom_in_ranges_from_the_fermi_level": {"−1.5 to 0 eV": 1.05, "−0.3 to 0 eV": 1.16, "0 to 0.3 eV": 0.93, "0 to 1.5 eV": 1.8}, "shares_at_the_fermi_level_percent": {"Sc 3d": 47, "Ca 3d": 28, "the rest": 25}, "states_at_the_fermi_level_per_eV_per_atom_of_its_element": {"Ca 3d": 0.5, "Sc 3d": 0.82}}, "ground_state": {"method": "r²SCAN", "program": "our DFT code", "energy_above_hull_meV_per_atom": 132, "magnetic_order": "ferromagnetic"}, "notes_on_the_results": {"notes": ["Within 1.5 eV of the Fermi level the density of states, per eV and atom and averaged over about 0.1 eV, is highest (2.67) at +0.85 eV. Within 1.5 eV of the Fermi level it is lowest (0.58) at the lower end of that range."]}, "run_times": {"this_property": ["Our DFT code, r²SCAN single point with density of states, 2 runs (4 atoms, 400 k-points, 2,268-point k-mesh for the density of states, spin-polarised): 21 s each on 16 vCPUs (Intel Xeon).", "Of these, the runs added for the analysis of the shells (methods run: r²SCAN) used 5.6 vCPU-minutes.", "Of these, the runs added for the analysis of the Fermi level (methods run: r²SCAN) used 5.6 vCPU-minutes.", "A calculation may also rest on runs that weren't added for it."]}}